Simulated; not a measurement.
{"material": "amorphous Fe₇₆B₁₂Co₁₂", "nominal_atomic_percent": {"B": 12.0, "Co": 12.0, "Fe": 76.0}, "how_its_cells_were_made": "The learned potential PET-OMat-S 1.0 cooled 4 melts of about 100 atoms (starting temperature 2600 to 2900 K) at 72 to 80 K/ps, with its pressure corrected to DFT's, to 45% of their starting temperature, and then to 300 K in a few ps. VASP, in r²SCAN at one k-point, with collinear spin from a ferromagnetic start, then relaxed each glass's atoms and volume at 0 K. So fast a quench leaves more disorder than a real glass has, and the composition may really crystallise or unmix.", "cell": "Number 3 of 4. One cell's values scatter about the glass's.", "atoms_in_the_cell": {"B": 12, "Co": 12, "Fe": 76}, "structure": {"method": "A learned potential's quench, relaxed in r²SCAN by VASP.", "cubic_cell_side_angstrom": 10.354, "positions_angstrom": {"B": [[2.2, 4.91, 2.75], [7.73, 6.33, 4.05], [8.76, 3.37, 4.88], [1.29, 2.78, 6.21], [9.15, 10.07, 8.09], [6.44, 0.86, 6.26], [5.46, 1.27, 1.14], [8.52, 2.0, 0.95], [6.67, 5.19, 0.31], [7.36, 2.77, 2.11], [8.19, 4.35, 7.81], [2.99, 10.08, 1.42]], "Co": [[6.92, 7.84, 5.38], [7.35, 0.61, 1.97], [3.25, 6.64, 8.77], [8.89, 6.4, 10.34], [0.74, 0.17, 8.72], [5.69, 1.89, 3.11], [0.48, 6.33, 5.83], [0.99, 6.35, 9.5], [3.42, 6.34, 3.68], [3.18, 3.91, 1.23], [9.17, 3.22, 2.68], [3.57, 8.67, 7.28]], "Fe": [[1.73, 8.58, 5.0], [3.18, 2.58, 7.06], [9.89, 3.9, 6.57], [1.06, 2.45, 8.29], [6.87, 3.87, 4.13], [2.19, 1.35, 0.14], [1.68, 0.57, 6.17], [9.31, 7.69, 4.87], [10.2, 8.96, 6.78], [1.57, 0.55, 3.03], [6.73, 7.24, 0.54], [9.0, 0.35, 10.12], [7.1, 5.99, 8.67], [1.72, 4.4, 4.78], [8.15, 9.35, 3.49], [4.35, 0.1, 10.18], [7.33, 0.58, 8.16], [1.42, 2.97, 2.52], [0.27, 4.96, 1.42], [1.04, 6.57, 3.37], [10.09, 8.45, 9.29], [5.16, 8.04, 9.07], [5.86, 9.31, 7.1], [5.37, 6.71, 6.99], [5.16, 9.82, 2.22], [2.62, 6.22, 1.07], [4.16, 4.56, 8.02], [0.2, 2.35, 4.51], [10.05, 4.47, 9.1], [1.65, 4.88, 7.32], [9.67, 0.83, 2.37], [8.29, 3.95, 0.34], [2.52, 8.42, 2.51], [0.78, 9.92, 0.86], [8.07, 5.46, 5.91], [7.92, 1.48, 4.33], [9.74, 1.31, 6.71], [5.64, 5.91, 4.55], [4.11, 3.87, 3.37], [4.35, 7.99, 0.98], [0.12, 2.56, 0.37], [2.42, 8.72, 9.9], [3.62, 10.32, 3.86], [6.16, 4.43, 6.74], [3.65, 1.69, 1.99], [4.03, 4.41, 5.65], [7.66, 2.64, 6.52], [5.67, 3.52, 1.24], [10.09, 10.29, 4.71], [5.13, 5.77, 2.06], [6.08, 10.12, 4.5], [9.57, 5.07, 4.03], [8.08, 9.82, 6.1], [5.34, 1.84, 7.8], [2.81, 2.18, 4.62], [9.47, 6.44, 7.72], [6.44, 3.74, 9.03], [4.48, 8.23, 4.92], [3.02, 6.54, 6.03], [4.2, 0.33, 6.09], [9.0, 6.96, 2.49], [6.45, 7.74, 2.9], [8.7, 8.83, 1.07], [6.55, 9.63, 0.14], [1.51, 7.68, 7.61], [3.04, 0.47, 8.27], [7.52, 5.18, 2.24], [8.83, 2.46, 8.76], [2.2, 4.23, 9.61], [0.13, 8.83, 2.97], [4.72, 5.46, 10.11], [0.57, 7.51, 1.07], [6.76, 1.73, 10.11], [5.29, 2.33, 5.31], [7.75, 8.4, 8.61], [4.18, 2.63, 9.74]]}}, "density": {"method": "The volume that VASP's r²SCAN gave after the learned potential's quench.", "known_error": "Against 31 measured amorphous metals it was 3% high on average, and its root-mean-square error in a change was 9%.", "g_per_cm3": 7.6}}